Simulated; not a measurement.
{"formula": "RbLiCu2(SO4)2(OH)·H2O", "space_group": "Cm", "property": "electric field gradients and quadrupole couplings", "method": {"name": "r²SCAN+U (U = 3 eV on Cu)", "program": "dft", "known_error": "In our tests on 74 crystals, none a known magnet or with a U, 83 quadrupole couplings lay typically 10% from the measured ones, but small ones can be far off, and in four salts with nearly degenerate d orbitals Fe's Mössbauer splittings were mostly 1.6 to 3 times too large."}, "notes": ["The gradients are for atoms at rest. Vzz is the tensor's principal value of largest size. A coupling is the size of eQVzz/h, for the isotope's tabulated quadrupole moment Q (Stone, IAEA, INDC(NDS)-0833, 2021). A site's number counts its element's sites in the structure's order.", "The gradients are those of the magnetic state, whose order, uneven filling of the orbitals or slight distortion can give a site a gradient or an asymmetry that the structure's symmetry forbids. Where it makes a site's atoms differ, the largest is given. An NQR line leaves out the hyperfine field of that order, which would split it.", "Our tests had no ²H. Where water or a CH₃, NH₃ or NH₄ group turns, a measured coupling is an average, and can be far smaller.", "The remaining notes are on the crystal's structure and ground state.", "In our tests on ten oxides and oxychlorides of divalent Cu, the gap in r²SCAN with a U missed measured ones by 0.4 eV on average, and was from 1.0 too narrow to 0.4 too wide.", "r²SCAN+U can choose the wrong magnetic order, or give one to a crystal that really has none."], "caution": "Some of these results are doubtful; see the notes after them.", "structure": {"cell": {"a": 9.685, "b": 6.278, "c": 7.67, "beta": 106.17}, "sites": [["Rb", "2a", -0.0053, 0, -0.0047], ["Li", "2a", 0.3295, 0, 0.7741], ["Cu", "4b", 0.1837, 0.255, 0.451], ["H", "2a", 0.0762, 0, 0.6268], ["H", "2a", 0.7096, 0, 0.1797], ["H", "2a", 0.8561, 0, 0.3286], ["S", "2a", 0.3804, 0, 0.2099], ["S", "2a", 0.5859, 0, 0.7668], ["O", "2a", 0.1588, 0, 0.5802], ["O", "2a", 0.2622, 0, 0.3027], ["O", "2a", 0.3143, 0, 0.0121], ["O", "2a", 0.68, 0, 0.6386], ["O", "2a", 0.6819, 0, 0.953], ["O", "2a", 0.7532, 0, 0.3134], ["O", "4b", -0.0086, 0.3105, 0.7323], ["O", "4b", 0.4683, 0.1943, 0.2646]], "relaxed_in": "r²SCAN+U (U = 3 eV on Cu)", "starting_structure": "a calculated one from the Alexandria database"}, "values": {"sites": {"Rb": {"Vzz_1e21_V_per_m2": 1.45, "asymmetry": 0.66, "isotope": "87Rb", "quadrupole_coupling_size_MHz": 4.68, "highest_NQR_line_MHz": 2.5}, "Li": {"Vzz_1e21_V_per_m2": -0.155, "asymmetry": 0.81, "isotope": "7Li", "quadrupole_coupling_size_MHz": 0.149, "highest_NQR_line_MHz": 0.082}, "Cu": {"Vzz_1e21_V_per_m2": -5.96, "asymmetry": 0.68, "Vzz_axis": "at 83° to its shortest bond (to O)", "isotope": "63Cu", "quadrupole_coupling_size_MHz": 31.7, "highest_NQR_line_MHz": 17.0}, "H1": {"Vzz_1e21_V_per_m2": 4.36, "asymmetry": 0.02, "isotope": "2H", "quadrupole_coupling_size_MHz": 0.301, "highest_NQR_line_MHz": 0.227}, "H2": {"Vzz_1e21_V_per_m2": 2.92, "asymmetry": 0.13, "isotope": "2H", "quadrupole_coupling_size_MHz": 0.201, "highest_NQR_line_MHz": 0.158}, "H3": {"Vzz_1e21_V_per_m2": 3.98, "asymmetry": 0.13, "isotope": "2H", "quadrupole_coupling_size_MHz": 0.275, "highest_NQR_line_MHz": 0.215}, "S1": {"Vzz_1e21_V_per_m2": 0.84, "asymmetry": 0.38, "isotope": "33S", "quadrupole_coupling_size_MHz": 1.41, "highest_NQR_line_MHz": 0.72}, "S2": {"Vzz_1e21_V_per_m2": 1.8, "asymmetry": 0.06, "isotope": "33S", "quadrupole_coupling_size_MHz": 3.02, "highest_NQR_line_MHz": 1.51}, "O1": {"Vzz_1e21_V_per_m2": -10.7, "asymmetry": 0.89, "isotope": "17O", "quadrupole_coupling_size_MHz": 6.63, "highest_NQR_line_MHz": 1.79}, "O2": {"Vzz_1e21_V_per_m2": 13.5, "asymmetry": 0.41, "isotope": "17O", "quadrupole_coupling_size_MHz": 8.38, "highest_NQR_line_MHz": 2.44}, "O3": {"Vzz_1e21_V_per_m2": 13.6, "asymmetry": 0.03, "isotope": "17O", "quadrupole_coupling_size_MHz": 8.39, "highest_NQR_line_MHz": 2.52}, "O4": {"Vzz_1e21_V_per_m2": 14.1, "asymmetry": 0.36, "isotope": "17O", "quadrupole_coupling_size_MHz": 8.71, "highest_NQR_line_MHz": 2.55}, "O5": {"Vzz_1e21_V_per_m2": 13.9, "asymmetry": 0.05, "isotope": "17O", "quadrupole_coupling_size_MHz": 8.59, "highest_NQR_line_MHz": 2.58}, "O6": {"Vzz_1e21_V_per_m2": -11.9, "asymmetry": 0.77, "isotope": "17O", "quadrupole_coupling_size_MHz": 7.35, "highest_NQR_line_MHz": 2.02}, "O7": {"Vzz_1e21_V_per_m2": 13.3, "asymmetry": 0.16, "isotope": "17O", "quadrupole_coupling_size_MHz": 8.26, "highest_NQR_line_MHz": 2.46}, "O8": {"Vzz_1e21_V_per_m2": 13.9, "asymmetry": 0.12, "isotope": "17O", "quadrupole_coupling_size_MHz": 8.62, "highest_NQR_line_MHz": 2.58}}}, "ground_state": {"method": "r²SCAN+U", "program": "dft", "energy_above_hull_meV_per_atom": 57, "magnetic_order": "ferromagnetic", "kind_of_order_is_decided_in_this_method": false}, "notes_on_the_results": {"notes": ["By Löwdin's projections, Cu's d orbitals hold 9.58 electrons, and dxy + dx²−y² − (dxz + dyz)/2 − dz² is −0.33, with z along the axis of Vzz. These counts move charge from anions to cations, so they compare only between sites with like neighbours, and to about 0.03 electron. A positive imbalance makes Vzz more positive, but uneven p orbitals, which aren't counted, often outweigh it.", "Where the asymmetry is near 1, Vzz's sign and axis say little.", "The remaining notes are on the crystal's structure and ground state.", "Another structure of this formula, one from the Materials Project in space group P1, lies 18 meV per atom below the crystal.", "The lowest calculated mixture of competing phases rests on the fitted energy of Cu, with which that metal's compounds are usually off by 0.1 eV for each of its atoms, and seldom by over 0.3. Alloys and other metal-rich compounds of Cu are left out in r²SCAN+U, and one of them might lower the mixture.", "The magnetic order is undecided, since the lowest states are too close to rank with confidence.", "The electrons with a U may settle in several states, and this is the lowest that a search found in this cell."]}, "run_times": {"this_property": ["r²SCAN+U single point with electric field gradients (19 atoms, 240 k-points, spin-polarised): 61 s on 16 vCPUs (Intel Xeon).", "r²SCAN+U single point (19 atoms, 240 k-points, spin-polarised): 2.3 min on 16 vCPUs (Intel Xeon).", "Together these used 53 vCPU-minutes."]}}